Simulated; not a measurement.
{"formula": "LiTlHPO3", "space_group": "C2", "property": "point defect", "of": {"defect": "Cl on O's site", "site": ["O", "4c", 0.1494, 0.5633, 0.5871]}, "method": {"name": "HSE06 supercell at one k-point, with the atoms held where r²SCAN+rVV10 left them after a search in PBEsol, and corrected for its size", "program": "VASP 6.6.1, with our DFT code for the band gap and the permittivities, and pydefect 0.10.1 for the correction"}, "notes": ["Charges from +3 to −1 were calculated, in a supercell of 84 atoms whose images lie 10.6 Å apart. There, at one mean-value k-point, away from Γ, VASP relaxed 17 defect structures with PBEsol, and then, with r²SCAN+rVV10, the best at each charge that the defect held. A relaxation stops, often at its first step in the second functional, once it is predicted to gain under 4 meV more in the first or 8 meV in the second, and that gain is counted. One that runs out of steps may have up to 50 meV left. The size correction (after Kumagai and Oba) uses a static permittivity of 9.6 to 13.7 by axis. Of three sites it is on the one that is lowest at a charge of +1, by 0.06 and 0.24 eV in PBEsol. Its other charges were started only there, and on another site its levels may differ.", "Only the nearest neighbours are listed, so longer bonds may be left out.", "In such a compound of Tl, HSE06's gap may be too wide as well as too narrow, and the levels' depths err with it.", "The remaining notes are on the crystal's structure and ground state.", "The gap in r²SCAN+rVV10 is typically 20 to 30% too narrow, by our tests.", "With spin–orbit coupling a gap in r²SCAN+rVV10 is usually too narrow, so it needn't be nearer the real one than the gap without."], "values": {"host_band_gap_eV": 5.14, "stable_charges": [1, -1], "transition_levels": [{"charges": "+1/-1", "above_valence_band_eV": 3.35, "below_conduction_band_eV": 1.78}]}, "structure": {"cell": {"a": 14.194, "b": 5.006, "c": 5.317, "beta": 90.73}, "sites": [["Li", "4c", 0.2483, 0, 0.1843], ["Tl", "4c", 0.0891, 0.0319, 0.7497], ["H", "4c", 0.0568, 0.6013, 0.2177], ["P", "4c", 0.1429, 0.4919, 0.3083], ["O", "4c", 0.1362, 0.1904, 0.268], ["O", "4c", 0.1494, 0.5633, 0.5871], ["O", "4c", 0.2202, 0.6218, 0.1512]], "relaxed_in": "r²SCAN+rVV10", "starting_structure": "a measured one from the Crystallography Open Database"}, "ground_state": {"method": "r²SCAN+rVV10", "program": "our DFT code", "energy_above_hull_meV_per_atom": 1, "magnetic_order": "none"}, "notes_on_the_results": {"notes": ["VASP then ran HSE06 on three of the defect's structures and on the perfect cell, with the atoms held. Those are the states that were stable in r²SCAN or might become so, and the hybrid hasn't tested any other charge. The valence-band top is the perfect cell's highest level, moved by r²SCAN's step from its k-point to the true top, and the gap of 5.1 eV is HSE06's by our DFT code. These values leave out spin–orbit coupling, which narrows the ground state's gap by 0.39 eV.", "As the Fermi level rises through the gap, the defect's charge goes from +1 to −1. (+1/−1) lies 3.35 eV above the valence-band top and 1.78 eV below the conduction-band bottom. It takes more than one electron at once (negative U), and there the charge 0 lies 0.36 eV higher.", "Counting from the valence-band top, the study from r²SCAN+rVV10's energies, in the same gap, has (+1/−1) at 3.21 eV.", "At a charge of +1, it has 1 P at 2.06 Å and 1 Li at 2.46 Å, where O had 1 P at 1.53 Å and 1 Li at 1.91 Å, and lies 0.4 Å off the site, and one Tl atom has moved 0.7 Å away from the defect's site. At a charge of −1, it has 1 Li at 2.27 Å, 3 H at 2.50 to 2.73 Å and 1 Tl at 2.76 Å, where O had 1 P at 1.53 Å, 1 Li at 1.91 Å, 1 H at 2.36 Å and 1 Tl at 2.65 Å (of which 1 P is now 3.15 Å away), and lies 0.8 Å off the site, and one P atom has moved 1.1 Å away from the defect's site."], "on_the_method": {"known_error": "Twenty donors' levels were 0.13 eV from measured ones on average, but the eight deeper than 0.1 eV were 0.3 off and the worst 1.2."}}, "run_times": {"this_property": ["Our DFT code, r²SCAN single point, 2 runs (14 atoms): 11 s (60 k-points) and 19 s (192 k-points) on 4 vCPUs (AMD EPYC).", "Our DFT code, r²SCAN single point with band energies, 2 runs (14 atoms, 60 k-points): 8 s (bands at 68 k-points) and 11 s (bands at 110 k-points) on 16 vCPUs (AMD EPYC).", "Our DFT code, HSE06 single point with band energies (14 atoms, 36 k-points, bands at 7 k-points): 58 s on 16 vCPUs (Intel Xeon).", "Our DFT code, r²SCAN single point with band energies (14 atoms, 100 k-points, bands at 4 k-points): 15 s on 4 vCPUs (Intel Xeon).", "Our DFT code, r²SCAN DFPT Γ-point phonons, permittivity and Born charges with their ground state (14 atoms, 60 k-points, further k-points of its own for the field's response): 39 s on 16 vCPUs (Intel Xeon).", "pydefect, finite-size charge corrections, 18 runs: 2 to 3 s each on 4 vCPUs (AMD EPYC), summing to 48 s.", "Its runs, timed or not, include those on the perfect crystal, and the semilocal search for the defect's structures."]}}